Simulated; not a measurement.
{"material": "NbIr on AlGaSb₂(001)", "family": "metallic compounds on III–V and II–VI semiconductors", "design": {"semiconductor": "AlGaSb2", "face": "(001)", "contact": "NbIr"}, "name": "NbIr on AlGaSb₂(001)", "semiconductor": "AlGaSb2", "semiconductor_face": "(001)", "contact": "NbIr", "contact_structure": "relaxed from COD 2310164", "contact_space_group": "P4/mmm", "spin": "none, so any magnetic order is left out", "terminating_element": null, "segregated_element": null, "method": "Periodic cells of alternating semiconductor and contact, each with two interfaces and its own orientation of the contact, which takes the strain. The learned potential PET-MAD chose each cell's endings and arrangement. Our DFT code then relaxed all but the semiconductor's middle in r²SCAN (PAW, 480 eV). A barrier joins r²SCAN's Fermi level to the bulk's HSE06 band edges through the electrostatic potential in that middle, with spin–orbit coupling in the valence edge. It and the interface energy are means of the cell's two interfaces. The interface energy is against the bulk semiconductor and the strained contact, whose strain energy is the learned potential's, at the chemical potentials given, which are in the middle of any range that is left free, and against the pure element for any added atoms. That with no reservoir has each cell at the potentials that favour it least, of those that the two crystals allow with the difference between the two mixed elements held as given. A relaxation has settled once its forces are under 0.12 eV/Å and the next step promises under 0.03 eV, or once they are under 0.35 eV/Å and two steps have gained under 0.03 eV.", "check_against_measurements": {"summary": "This method failed its comparison with measurements on such contacts. Against 47 published barriers of cleanly laid contacts on III–V crystals, nearly all pure metals and two on an antimony-covered face, it was 0.30 eV off (root mean square), and 0.19 eV too low on average. The difference between two contacts on one crystal was 0.22 eV off, which is worse than the 0.17 eV of predicting none, though the difference between two semiconductors under one metal did beat that. These compounds, the ordered alloys and interface energies are unchecked. So these values are this method's, and aren't known to be a real contact's.", "properties": {}}, "notes": ["with one cell, the barrier is that of the arrangement found, and another search could give a different one", "every interface is clean and at 0 K; the search lets the outer 3 to 4 Å of each crystal mix, which for a reactive metal can take up most or all of the contact, as that may be only 11 Å thick", "the search is short and can miss the lowest arrangement, and the barriers have no image lowering or band bending", "the k-mesh is shifted to leave out the zone's centre, so states at a band's very edge aren't sampled; a negative barrier means that the Fermi level lies in the band, and its size is rough", "VASP supplied the band edges' small steps from the k-mesh to the true extrema, and the spin–orbit shift", "the two mixed elements' chemical potentials differ as the energies of formation of AlSb and GaSb do, or as nearly as the contact allows", "AlGaSb₂ is an ordered crystal, which stands for the alloy with equal parts", "a parent compound's calculated gap is 0.2 to 0.4 eV too narrow, so this crystal's is probably narrower than the real alloy's"], "caution": "Some of these results are doubtful; see the notes after them.", "electron_barrier_eV": 0.5, "hole_barrier_eV": 0.35, "hse06_band_gap_eV": 0.85, "interface_energy_J_per_m2": 0.36, "interface_energy_with_no_reservoir_J_per_m2": 0.97, "values_are": "means over the cells", "cells_without_a_result": 0, "barrier_standard_error_eV": 0.32, "barrier_standard_error_is": "from the difference between a cell's two interfaces", "chemical_potentials_against_the_elements_eV": {"Al": -0.3, "Ga": -0.23, "Sb": -0.23, "Nb": -0.59, "Ir": -0.59}, "cells": [{"contact_face": "(001)", "contact_strains_percent": [1.6, 1.6], "area_angstrom2": 76.0, "formula": "Al22Ga16Ir36Nb27Sb36", "electron_barrier_eV": 0.5, "hole_barrier_eV": 0.35, "interface_energy_J_per_m2": 0.36, "rough_electron_barriers_at_the_semiconductors_upper_and_lower_faces_from_the_field_in_its_middle_eV": [0.82, 0.18], "k_mesh": [4, 4, 1], "largest_force_eV_per_angstrom": 0.05, "relaxation_settled": true, "thickest_mixed_layer_angstrom": 0.0, "contact_atoms": 63, "contact_atoms_over_3.6_angstrom_from_the_semiconductors": 35, "structure_from_the_learned_potential": {"lattice_angstrom": [[8.716, 0.0, 0.0], [0.0, 8.716, 0.0], [-3.09, -1.455, 39.723]], "species": ["Nb", "Nb", "Nb", "Nb", "Nb", "Nb", "Nb", "Nb", "Nb", "Ir", "Ir", "Ir", "Ir", "Ir", "Ir", "Ir", "Ir", "Ir", "Al", "Al", "Al", "Al", "Al", "Sb", "Sb", "Sb", "Sb", "Sb", "Sb", "Sb", "Sb", "Ga", "Ga", "Ga", "Ga", "Sb", "Sb", "Sb", "Sb", "Al", "Al", "Al", "Al", "Sb", "Sb", "Sb", "Sb", "Ga", "Ga", "Ga", "Ga", "Sb", "Sb", "Sb", "Sb", "Al", "Al", "Al", "Al", "Sb", "Sb", "Sb", "Sb", "Ga", "Ga", "Ga", "Ga", "Sb", "Sb", "Sb", "Sb", "Al", "Al", "Al", "Al", "Sb", "Sb", "Sb", "Sb", "Ga", "Ga", "Ga", "Ga", "Sb", "Sb", "Sb", "Sb", "Al", "Al", "Al", "Al", "Al", "Ir", "Ir", "Ir", "Ir", "Ir", "Ir", "Ir", "Ir", "Ir", "Nb", "Nb", "Nb", "Nb", "Nb", "Nb", "Nb", "Nb", "Nb", "Ir", "Ir", "Ir", "Ir", "Ir", "Ir", "Ir", "Ir", "Ir", "Nb", "Nb", "Nb", "Nb", "Nb", "Nb", "Nb", "Nb", "Nb", "Ir", "Ir", "Ir", "Ir", "Ir", "Ir", "Ir", "Ir", "Ir"], "cartesian_positions_angstrom": [[2.184, 8.716, -15.457], [7.987, 0.0, -15.409], [5.098, 8.716, -15.41], [2.183, 5.778, -15.41], [2.183, 2.94, -15.408], [7.989, 2.936, -15.389], [5.095, 2.934, -15.392], [7.99, 5.78, -15.39], [5.094, 5.78, -15.39], [0.73, 1.48, -13.533], [3.641, 1.48, -13.533], [0.73, 7.238, -13.532], [3.64, 7.238, -13.533], [6.544, 7.274, -13.455], [6.543, 1.444, -13.454], [3.593, 4.359, -13.393], [0.779, 4.359, -13.389], [6.544, 4.358, -13.357], [2.186, 0.0, -12.184], [8.002, 2.915, -11.956], [7.999, 5.8, -11.956], [5.086, 2.917, -11.958], [5.087, 5.801, -11.96], [8.09, -0.0, -11.66], [5.002, 0.001, -11.66], [2.187, 5.945, -11.458], [2.188, 2.764, -11.45], [5.054, 2.293, -9.232], [5.056, 6.427, -9.234], [8.012, 2.291, -9.228], [8.018, 6.425, -9.229], [-0.068, 0.001, -7.78], [-0.055, 4.357, -7.671], [4.427, 0.002, -7.781], [4.412, 4.363, -7.673], [6.537, 8.716, -6.152], [6.537, 4.358, -6.152], [2.179, 0.0, -6.152], [2.179, 4.358, -6.152], [6.537, 6.537, -4.608], [6.537, 2.179, -4.608], [2.179, 6.537, -4.608], [2.179, 2.179, -4.608], [8.716, 6.537, -3.064], [0.0, 2.179, -3.064], [4.358, 6.537, -3.064], [4.358, 2.179, -3.064], [0.0, 0.0, -1.532], [0.0, 4.358, -1.532], [4.358, 0.0, -1.532], [4.358, 4.358, -1.532], [6.537, 8.716, 0.0], [6.537, 4.358, 0.0], [2.179, 0.0, 0.0], [2.179, 4.358, 0.0], [6.537, 6.537, 1.544], [6.537, 2.179, 1.544], [2.179, 6.537, 1.544], [2.179, 2.179, 1.544], [8.716, 6.537, 3.088], [0.0, 2.179, 3.088], [4.358, 6.537, 3.088], [4.358, 2.179, 3.088], [0.0, 0.0, 4.62], [0.0, 4.358, 4.62], [4.358, 0.0, 4.62], [4.358, 4.358, 4.62], [6.537, 8.716, 6.152], [6.537, 4.358, 6.152], [2.179, 0.0, 6.152], [2.179, 4.358, 6.152], [6.522, 6.53, 7.662], [6.518, 2.183, 7.668], [2.21, 6.535, 7.731], [2.205, 2.182, 7.729], [8.693, 6.455, 9.204], [8.693, 2.244, 9.211], [4.402, 6.561, 9.295], [4.39, 2.174, 9.298], [7.582, 8.705, 10.21], [7.775, 4.352, 10.64], [5.116, 4.369, 10.658], [5.142, 0.018, 10.829], [2.013, 4.252, 12.709], [2.13, 7.424, 12.706], [7.817, 1.539, 12.855], [7.756, 7.182, 12.862], [4.925, 4.366, 13.19], [7.811, 4.364, 13.237], [4.858, 1.38, 13.261], [4.897, 7.34, 13.275], [2.023, 1.435, 13.418], [3.412, 5.824, 14.673], [0.589, 5.83, 14.686], [6.358, 2.901, 14.72], [6.352, 5.817, 14.722], [3.46, 2.926, 14.731], [0.526, 8.688, 14.757], [0.55, 2.927, 14.758], [6.395, 0.005, 14.78], [3.447, 8.702, 14.86], [4.893, 4.374, 16.644], [7.82, 4.379, 16.65], [1.998, 4.378, 16.648], [4.909, 7.231, 16.671], [7.832, 1.462, 16.674], [7.835, 7.24, 16.675], [1.97, 7.232, 16.675], [4.919, 1.475, 16.677], [1.974, 1.47, 16.702], [6.358, 5.81, 18.572], [6.36, 2.915, 18.57], [6.359, -0.003, 18.562], [3.448, 5.811, 18.58], [3.45, 2.914, 18.573], [3.45, -0.004, 18.559], [0.547, 5.809, 18.587], [0.544, 2.917, 18.58], [0.544, -0.004, 18.581], [4.903, 4.36, 20.488], [4.902, 1.449, 20.48], [4.903, 7.268, 20.492], [2.003, 4.359, 20.499], [2.005, 1.45, 20.489], [2.004, 7.268, 20.502], [7.805, 4.36, 20.496], [7.804, 1.451, 20.488], [7.804, 7.266, 20.501], [6.349, 5.804, 22.414], [6.352, 2.904, 22.403], [6.35, 0.01, 22.415], [3.453, 5.806, 22.418], [3.452, 2.904, 22.409], [3.453, 0.007, 22.419], [0.55, 5.804, 22.414], [0.547, 2.904, 22.402], [0.55, 0.009, 22.414]]}, "structure_relaxed_in_r2scan": {"lattice_angstrom": [[8.716, 0.0, 0.0], [0.0, 8.716, 0.0], [-3.077, -1.452, 39.759]], "species": ["Nb", "Nb", "Nb", "Nb", "Nb", "Nb", "Nb", "Nb", "Nb", "Ir", "Ir", "Ir", "Ir", "Ir", "Ir", "Ir", "Ir", "Ir", "Al", "Al", "Al", "Al", "Al", "Sb", "Sb", "Sb", "Sb", "Sb", "Sb", "Sb", "Sb", "Ga", "Ga", "Ga", "Ga", "Sb", "Sb", "Sb", "Sb", "Al", "Al", "Al", "Al", "Sb", "Sb", "Sb", "Sb", "Ga", "Ga", "Ga", "Ga", "Sb", "Sb", "Sb", "Sb", "Al", "Al", "Al", "Al", "Sb", "Sb", "Sb", "Sb", "Ga", "Ga", "Ga", "Ga", "Sb", "Sb", "Sb", "Sb", "Al", "Al", "Al", "Al", "Sb", "Sb", "Sb", "Sb", "Ga", "Ga", "Ga", "Ga", "Sb", "Sb", "Sb", "Sb", "Al", "Al", "Al", "Al", "Al", "Ir", "Ir", "Ir", "Ir", "Ir", "Ir", "Ir", "Ir", "Ir", "Nb", "Nb", "Nb", "Nb", "Nb", "Nb", "Nb", "Nb", "Nb", "Ir", "Ir", "Ir", "Ir", "Ir", "Ir", "Ir", "Ir", "Ir", "Nb", "Nb", "Nb", "Nb", "Nb", "Nb", "Nb", "Nb", "Nb", "Ir", "Ir", "Ir", "Ir", "Ir", "Ir", "Ir", "Ir", "Ir"], "cartesian_positions_angstrom": [[2.186, 8.719, -15.494], [7.977, -0.001, -15.456], [5.098, 8.718, -15.456], [2.182, 5.77, -15.454], [2.188, 2.947, -15.453], [7.976, 2.942, -15.442], [5.1, 2.94, -15.445], [7.978, 5.778, -15.444], [5.102, 5.774, -15.446], [0.716, 1.489, -13.561], [3.65, 1.49, -13.562], [0.715, 7.229, -13.556], [3.65, 7.229, -13.566], [6.541, 7.286, -13.464], [6.541, 1.434, -13.463], [3.588, 4.36, -13.381], [0.774, 4.359, -13.384], [6.54, 4.359, -13.433], [2.186, -0.0, -12.249], [7.967, 2.926, -11.99], [7.966, 5.792, -11.99], [5.114, 2.926, -11.99], [5.115, 5.792, -11.992], [8.084, 0.003, -11.703], [4.989, 0.0, -11.698], [2.183, 5.934, -11.559], [2.183, 2.783, -11.56], [5.072, 2.281, -9.218], [5.075, 6.435, -9.219], [8.006, 2.282, -9.217], [8.008, 6.435, -9.217], [-0.072, -0.001, -7.765], [-0.055, 4.358, -7.666], [4.431, -0.0, -7.768], [4.414, 4.358, -7.668], [6.537, 8.716, -6.152], [6.537, 4.358, -6.152], [2.179, 0.0, -6.152], [2.179, 4.358, -6.152], [6.537, 6.537, -4.608], [6.537, 2.179, -4.608], [2.179, 6.537, -4.608], [2.179, 2.179, -4.608], [8.716, 6.537, -3.064], [0.0, 2.179, -3.064], [4.358, 6.537, -3.064], [4.358, 2.179, -3.064], [0.0, 0.0, -1.532], [0.0, 4.358, -1.532], [4.358, 0.0, -1.532], [4.358, 4.358, -1.532], [6.537, 8.716, 0.0], [6.537, 4.358, 0.0], [2.179, 0.0, 0.0], [2.179, 4.358, 0.0], [6.537, 6.537, 1.544], [6.537, 2.179, 1.544], [2.179, 6.537, 1.544], [2.179, 2.179, 1.544], [8.716, 6.537, 3.088], [0.0, 2.179, 3.088], [4.358, 6.537, 3.088], [4.358, 2.179, 3.088], [0.0, 0.0, 4.62], [0.0, 4.358, 4.62], [4.358, 0.0, 4.62], [4.358, 4.358, 4.62], [6.537, 8.716, 6.152], [6.537, 4.358, 6.152], [2.179, 0.0, 6.152], [2.179, 4.358, 6.152], [6.503, 6.527, 7.673], [6.506, 2.187, 7.686], [2.19, 6.537, 7.728], [2.183, 2.182, 7.721], [8.678, 6.464, 9.218], [8.694, 2.232, 9.244], [4.376, 6.56, 9.309], [4.361, 2.185, 9.305], [7.544, 8.702, 10.205], [7.789, 4.353, 10.648], [5.088, 4.367, 10.681], [5.088, 0.024, 10.82], [2.031, 4.261, 12.748], [2.124, 7.411, 12.777], [7.823, 1.522, 12.899], [7.737, 7.202, 12.882], [4.956, 4.369, 13.21], [7.808, 4.367, 13.241], [4.866, 1.351, 13.292], [4.92, 7.36, 13.311], [2.04, 1.411, 13.487], [3.425, 5.829, 14.644], [0.612, 5.853, 14.633], [6.373, 2.89, 14.709], [6.372, 5.82, 14.736], [3.475, 2.932, 14.707], [0.528, 8.685, 14.786], [0.56, 2.933, 14.75], [6.413, 0.004, 14.811], [3.468, 8.688, 14.91], [4.899, 4.366, 16.661], [7.836, 4.375, 16.667], [2.014, 4.377, 16.661], [4.922, 7.219, 16.711], [7.851, 1.48, 16.714], [7.853, 7.234, 16.719], [1.983, 7.219, 16.722], [4.918, 1.493, 16.7], [1.991, 1.489, 16.734], [6.369, 5.799, 18.574], [6.367, 2.922, 18.57], [6.373, 0.003, 18.561], [3.466, 5.797, 18.582], [3.466, 2.921, 18.593], [3.464, 0.003, 18.563], [0.559, 5.802, 18.599], [0.559, 2.923, 18.594], [0.56, 0.003, 18.593], [4.925, 4.366, 20.506], [4.92, 1.442, 20.491], [4.923, 7.276, 20.495], [2.019, 4.364, 20.509], [2.021, 1.444, 20.495], [2.018, 7.27, 20.498], [7.811, 4.367, 20.509], [7.807, 1.449, 20.493], [7.804, 7.269, 20.512], [6.363, 5.806, 22.428], [6.365, 2.906, 22.42], [6.362, 0.011, 22.436], [3.464, 5.81, 22.426], [3.462, 2.906, 22.41], [3.465, 0.006, 22.424], [0.563, 5.804, 22.424], [0.559, 2.906, 22.407], [0.563, 0.012, 22.416]]}}], "notes_on_the_results": {"notes": ["the search could add or remove atoms at the chemical potentials given, as if from a reservoir, and the interface energy includes what that gained; had the two crystals been their only source, with pure elements left over or the alloy's proportions shifted, the same cells would give 0.97 J/m², or less if those elements reacted in turn", "along (001) this ordered alloy is a stack of pure planes, and the search tried only three of each face's four endings, so which parent compound's layer meets the contact, and a surplus of up to a plane, may come from that limit or from only a slight preference"]}, "run_times": ["structure search with the learned potential PET-MAD, 3 runs (73 to 141 atoms): 521 to 791 s each on 16 vCPUs (AMD EPYC).", "r²SCAN relaxation in our DFT code (137 atoms): 305 s on 16 vCPUs (Intel Xeon).", "r²SCAN single point in our DFT code (137 atoms): 752 s on 16 vCPUs (AMD EPYC)."]}